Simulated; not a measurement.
{"material": "amorphous SiO₂/largely crystalline HfO₂ with an oxide layer of 50% Sr and 50% Zr", "family": "dipole layers between amorphous silica and largely crystalline hafnia", "design": {"dopant": "Zr", "codopant": "Sr", "share": 50}, "added_cations_1e14_per_cm2": {"Sr": 3.63, "Zr": 3.63}, "method": "Learned potentials made this structure. NEP89 quenched the two films, and PET-MAD relaxed them, and then, with every mass set to 25 u, melted the middle of the stack at 5000 K, held it at 3200 K for 4.5 ps, cooled it to 1400 K in 9 ps and then to 100 K, and relaxed it. r²SCAN at 500 eV (PAW, Γ point, dipole correction) then relaxed it for up to 12 steps, towards 0.12 eV/Å. Atoms tagged 0 stayed where the potentials put them, and those tagged 2 moved as one body. The undoped stacks' and crystalline oxides' values were calculated beforehand in the DFT code, with the same PAW files. A threshold shift is the vacuum step of a blank, which is the same stack with a layer of HfO₂, less this stack's.", "check_against_measurements": "This method missed its check: for six elements, differences between mean shifts were 0.32 V off, where 0.25 was allowed and predicting no change gives 0.44. That supports a large change's direction, and not its size. The other quantities are unchecked. Measured with Sr alone, in other stacks: the most negative of five caps of unknown dose (Kirsch et al., Applied Physics Letters, 2008), whose shifts were 0.25 to 0.6 V in size (Sivasubramani et al., VLSI Symposium 2007). No measured shift was compared for Zr.", "limits": "There is no silicon channel, gate metal or fixed charge, and the layer was put at the interface by hand. The potentials have no explicit long-range electrostatics. PET-MAD's energies favour large dipoles more than r²SCAN's do, so it probably exaggerates differences between layers. The slab's free faces can set its gap. The melt's height is fixed by an assumed volume for each oxide, which the added thickness mostly repeats.", "note": "This is one small glass. Its step scatters from glass to glass by 0.6 to 1.2 V, depending on the layer, so only the mean of many is a prediction. A state's shares are as the DFT code divides it among the atoms, and another division would give other shares.", "zero_of_the_shifts": "The blank only adds HfO₂ to HfO₂, which should shift nothing, yet its vacuum step lies 0.26 ± 0.05 V from that of the stack with no layer, for an unknown cause. So the zero of these shifts is unsure by about that much, and those from the blank were mostly more negative than the measured ones.", "threshold_shift_of_all_cells_V": {"mean": -0.602, "standard_error": 0.078, "cells": 128, "mean_from_the_stack_with_no_layer": -0.338}, "r2SCAN": {"vacuum_step_hafnia_less_silica_eV": -2.303, "slab_gap_eV": 3.113, "highest_filled_state_shares": {"O": 0.94, "Si": 0.05, "Hf": 0.0, "Sr": 0.01, "Zr": 0.0}, "lowest_empty_state_shares": {"O": 0.4, "Si": 0.0, "Hf": 0.6, "Sr": 0.0, "Zr": 0.0}, "threshold_shift_V": 1.335, "largest_force_left_eV_per_angstrom": 0.093, "dopants": {"Sr": {"effective_coordination_number": 5.22, "oxygen_bond_angstrom": 2.522, "share_of_its_oxygens_on_Si": 0.54, "share_of_its_oxygens_on_Hf": 0.46}, "Zr": {"effective_coordination_number": 5.27, "oxygen_bond_angstrom": 2.078, "share_of_its_oxygens_on_Si": 0.47, "share_of_its_oxygens_on_Hf": 0.58}}, "Si_O_Si_bridges": 40, "oxygens_on_one_Si": 16, "O_O_bonds": 0}, "structure_from_the_learned_potentials": {"cell_angstrom": [10.5, 10.5, 29.0], "elements": "O O O Si O O Si O O Si Si Si O O Si Si O Si O Si O Si Si Si O O Si O Si O O O Si Si O O Si O O Si O O Si O O O O O O O O O O Si O Si Si O O Si O O O O O O O O Si O O O O Hf Hf O O O O O O O O Hf Hf O O Hf O O O Hf O O O O Hf Hf O O O O Hf O Hf O O O Hf O Hf Hf O O O O O Hf Hf Hf O O O Hf Hf O O Hf O Hf O O O Hf O Hf O O O O Hf O Hf O Sr O O Zr O Sr O O O Sr O O O O Zr O Zr Zr O Sr", "tags": "01101111001111000100001000001101110101111011110100001100111001111000101021211221222121121211111111222211122221221211122112212211122222112112221111111111111111111111", "positions_angstrom": [[9.99, 1.163, 5.272], [6.49, 0.951, 10.837], [7.564, 1.254, 14.721], [6.334, 0.602, 7.062], [10.277, 8.245, 9.235], [9.411, 4.789, 11.781], [8.691, 3.476, 11.201], [0.688, 9.345, 11.49], [8.33, 4.993, 7.764], [7.31, 4.896, 9.028], [0.42, 2.936, 9.153], [5.825, 7.568, 9.604], [8.773, 9.915, 10.581], [0.416, 4.661, 9.405], [10.016, 8.405, 7.652], [2.273, 7.023, 6.882], [2.165, 5.665, 5.984], [9.17, 6.154, 12.615], [5.89, 4.426, 8.348], [10.462, 2.546, 6.061], [2.137, 4.033, 8.053], [7.879, 7.685, 5.838], [3.546, 6.239, 11.377], [8.198, 4.75, 6.147], [9.816, 9.944, 7.151], [5.176, 10.099, 6.51], [4.969, 8.501, 6.732], [7.59, 0.715, 6.043], [7.449, 2.64, 13.817], [7.015, 6.471, 9.366], [8.616, 7.689, 7.276], [3.869, 5.642, 12.837], [2.314, 9.021, 11.774], [9.87, 8.697, 10.731], [2.608, 6.528, 8.407], [7.43, 3.993, 10.338], [9.007, 10.452, 5.826], [4.013, 0.342, 14.537], [2.855, 5.032, 10.501], [7.164, 10.263, 10.07], [5.981, 3.044, 13.299], [3.49, 7.952, 6.287], [3.868, 9.217, 14.396], [9.569, 7.412, 11.653], [9.582, 2.628, 10.149], [8.45, 10.426, 17.132], [8.546, 9.016, 5.075], [2.627, 8.826, 13.39], [6.987, 0.029, 8.426], [0.841, 7.789, 6.931], [8.214, 6.169, 5.304], [1.482, 3.083, 5.7], [4.826, 6.807, 10.609], [7.487, 0.046, 15.785], [6.249, 7.796, 5.994], [5.566, 3.624, 6.949], [1.958, 5.195, 9.169], [7.601, 6.447, 12.93], [1.572, 2.201, 9.97], [2.477, 4.132, 6.468], [10.492, 2.224, 7.644], [8.438, 2.484, 12.481], [3.378, 2.686, 13.508], [7.859, 9.105, 15.091], [5.632, 5.857, 15.142], [5.664, 2.043, 7.262], [4.088, 3.887, 6.321], [4.992, 8.235, 8.32], [2.787, 1.463, 14.383], [6.736, 4.058, 5.9], [2.426, 7.434, 11.355], [9.41, 3.754, 5.717], [3.408, 0.504, 21.912], [0.702, 0.625, 19.617], [1.996, 5.761, 22.396], [1.409, 0.913, 13.918], [2.179, 9.743, 20.177], [8.617, 2.262, 23.876], [8.619, 9.258, 23.877], [2.269, 5.746, 20.289], [0.881, 0.512, 22.111], [6.132, 4.013, 22.112], [0.559, 9.262, 23.923], [9.29, 4.816, 15.795], [9.913, 0.511, 23.503], [3.145, 10.228, 11.23], [2.297, 7.517, 18.452], [1.997, 9.261, 22.397], [8.516, 4.369, 17.744], [8.618, 5.763, 23.878], [1.167, 0.339, 17.781], [8.712, 3.961, 19.7], [9.714, 2.076, 19.485], [7.38, 2.441, 20.322], [10.026, 5.504, 19.959], [0.04, 3.272, 15.552], [3.861, 7.15, 19.724], [8.1, 0.62, 19.698], [8.66, 7.506, 21.919], [3.367, 9.259, 23.87], [8.661, 0.507, 21.92], [0.558, 2.262, 23.924], [2.101, 9.163, 17.276], [5.257, 3.203, 16.121], [0.915, 5.997, 18.641], [6.133, 0.514, 22.111], [3.407, 4.008, 21.913], [0.879, 4.011, 22.108], [4.66, 7.511, 23.498], [0.598, 5.555, 16.688], [7.248, 9.262, 22.404], [1.995, 2.262, 22.396], [7.363, 9.166, 20.256], [5.806, 2.262, 23.925], [4.656, 5.278, 19.478], [0.553, 8.533, 16.116], [6.095, 0.581, 19.016], [4.66, 0.51, 23.497], [9.913, 4.011, 23.502], [1.702, 3.658, 16.393], [2.231, 2.043, 20.316], [0.882, 7.51, 22.11], [6.134, 7.513, 22.113], [3.299, 3.868, 19.781], [4.66, 4.011, 23.497], [5.807, 5.761, 23.925], [9.72, 9.844, 19.725], [5.963, 9.126, 18.371], [4.745, 9.029, 20.071], [7.247, 2.262, 22.403], [3.365, 2.259, 23.867], [3.367, 5.762, 23.868], [0.56, 5.76, 23.923], [9.912, 7.51, 23.502], [3.812, 10.258, 17.927], [8.614, 7.45, 19.81], [3.409, 7.507, 21.912], [4.243, 2.334, 18.785], [10.06, 7.526, 18.397], [8.658, 4.01, 21.92], [7.248, 5.762, 22.405], [5.807, 9.264, 23.924], [3.942, 0.403, 19.87], [7.96, 3.859, 14.732], [4.303, 1.794, 11.162], [8.258, 6.687, 15.901], [6.494, 8.807, 10.364], [6.752, 7.302, 14.45], [7.497, 5.773, 20.174], [1.743, 6.774, 14.565], [3.287, 8.594, 15.775], [7.567, 7.913, 18.099], [5.251, 8.546, 13.965], [6.188, 5.393, 17.505], [10.018, 5.979, 13.988], [5.999, 10.412, 16.465], [2.901, 4.762, 15.353], [4.933, 7.469, 18.055], [4.605, 4.272, 14.276], [2.82, 1.933, 16.028], [4.71, 1.541, 16.934], [9.167, 8.373, 16.692], [1.885, 4.087, 18.368], [0.379, 1.242, 11.865]]}, "structure_after_r2SCAN": {"cell_angstrom": [10.5, 10.5, 29.0], "elements": "O O O Si O O Si O O Si Si Si O O Si Si O Si O Si O Si Si Si O O Si O Si O O O Si Si O O Si O O Si O O Si O O O O O O O O O O Si O Si Si O O Si O O O O O O O O Si O O O O Hf Hf O O O O O O O O Hf Hf O O Hf O O O Hf O O O O Hf Hf O O O O Hf O Hf O O O Hf O Hf Hf O O O O O Hf Hf Hf O O O Hf Hf O O Hf O Hf O O O Hf O Hf O O O O Hf O Hf O Sr O O Zr O Sr O O O Sr O O O O Zr O Zr Zr O Sr", "tags": "01101111001111000100001000001101110101111011110100001100111001111000101021211221222121121211111111222211122221221211122112212211122222112112221111111111111111111111", "positions_angstrom": [[9.99, 1.163, 5.272], [6.488, 0.99, 10.864], [7.295, 1.691, 14.7], [6.334, 0.602, 7.062], [10.244, 8.242, 9.227], [9.29, 5.045, 11.634], [8.628, 3.653, 11.181], [0.73, 9.61, 11.236], [8.33, 4.993, 7.764], [7.31, 4.896, 9.028], [0.365, 2.978, 9.145], [5.842, 7.592, 9.594], [8.764, 10.042, 10.535], [0.381, 4.706, 9.346], [10.016, 8.405, 7.652], [2.273, 7.023, 6.882], [2.165, 5.665, 5.984], [9.057, 6.393, 12.505], [5.89, 4.426, 8.348], [10.462, 2.546, 6.061], [2.137, 4.033, 8.053], [7.879, 7.685, 5.838], [3.45, 6.408, 11.274], [8.198, 4.75, 6.147], [9.816, 9.944, 7.151], [5.176, 10.099, 6.51], [4.969, 8.501, 6.732], [7.59, 0.715, 6.043], [7.228, 3.011, 13.727], [7.016, 6.481, 9.353], [8.616, 7.689, 7.276], [3.656, 5.993, 12.814], [2.334, 9.213, 11.481], [9.888, 8.866, 10.657], [2.608, 6.528, 8.407], [7.311, 4.027, 10.358], [9.007, 10.452, 5.826], [3.869, 0.752, 14.094], [2.79, 5.116, 10.512], [7.136, 10.31, 10.064], [5.761, 3.358, 13.166], [3.49, 7.952, 6.287], [3.702, 9.627, 14.117], [9.65, 7.677, 11.714], [9.496, 2.77, 10.144], [8.05, 10.841, 17.081], [8.546, 9.016, 5.075], [2.504, 9.108, 13.125], [6.987, 0.029, 8.426], [0.841, 7.789, 6.931], [8.214, 6.169, 5.304], [1.482, 3.083, 5.7], [4.826, 6.844, 10.599], [7.16, 0.439, 15.679], [6.249, 7.796, 5.994], [5.566, 3.624, 6.949], [1.931, 5.208, 9.146], [7.492, 6.746, 12.748], [1.464, 2.252, 10.028], [2.477, 4.132, 6.468], [10.492, 2.224, 7.644], [8.329, 2.749, 12.506], [3.111, 3.134, 13.419], [7.595, 9.544, 14.953], [5.468, 6.271, 14.963], [5.664, 2.043, 7.262], [4.088, 3.887, 6.321], [4.992, 8.235, 8.32], [2.63, 1.848, 14.259], [6.736, 4.058, 5.9], [2.37, 7.617, 11.109], [9.41, 3.754, 5.717], [3.002, 1.035, 21.695], [0.355, 1.131, 19.374], [1.589, 6.292, 22.18], [1.241, 1.219, 13.931], [1.81, 10.24, 19.99], [8.21, 2.793, 23.66], [8.212, 9.789, 23.661], [1.891, 6.298, 20.078], [0.474, 1.042, 21.895], [5.725, 4.544, 21.895], [0.152, 9.793, 23.707], [9.07, 5.187, 15.639], [9.506, 1.042, 23.287], [3.305, 10.291, 10.923], [1.955, 8.052, 18.176], [1.59, 9.792, 22.18], [8.189, 4.851, 17.561], [8.211, 6.294, 23.662], [0.793, 0.81, 17.541], [8.372, 4.456, 19.504], [9.364, 2.579, 19.255], [7.018, 2.951, 20.099], [9.674, 6.012, 19.731], [-0.195, 3.629, 15.476], [3.47, 7.7, 19.504], [7.774, 1.133, 19.445], [8.253, 8.036, 21.703], [2.96, 9.79, 23.653], [8.254, 1.038, 21.704], [0.151, 2.793, 23.708], [1.803, 9.692, 16.964], [5.094, 3.662, 16.073], [0.594, 6.504, 18.418], [5.726, 1.044, 21.895], [3.0, 4.539, 21.697], [0.472, 4.542, 21.892], [4.253, 8.042, 23.282], [0.357, 5.972, 16.5], [6.842, 9.793, 22.188], [1.588, 2.793, 22.18], [7.004, 9.679, 20.002], [5.399, 2.792, 23.708], [4.268, 5.829, 19.283], [0.265, 8.939, 15.868], [5.774, 1.112, 18.708], [4.253, 1.041, 23.28], [9.506, 4.542, 23.286], [1.491, 4.02, 16.262], [1.815, 2.569, 20.11], [0.475, 8.041, 21.894], [5.727, 8.044, 21.897], [2.96, 4.383, 19.604], [4.253, 4.542, 23.281], [5.4, 6.292, 23.709], [9.382, 10.359, 19.576], [5.678, 9.591, 18.191], [4.415, 9.55, 19.89], [6.84, 2.793, 22.187], [2.958, 2.79, 23.651], [2.96, 6.293, 23.652], [0.153, 6.291, 23.707], [9.506, 8.041, 23.286], [3.454, 10.794, 17.76], [8.277, 7.929, 19.599], [3.002, 8.038, 21.696], [3.956, 2.838, 18.742], [9.759, 8.05, 18.232], [8.251, 4.54, 21.704], [6.841, 6.293, 22.189], [5.4, 9.794, 23.708], [3.574, 0.876, 19.697], [7.703, 4.276, 14.587], [4.331, 1.9, 11.187], [8.093, 7.127, 15.674], [6.527, 8.825, 10.36], [6.591, 7.67, 14.214], [7.129, 6.276, 19.978], [1.565, 7.136, 14.389], [3.058, 9.148, 15.533], [7.23, 8.294, 17.886], [5.094, 8.922, 13.777], [5.885, 5.931, 17.361], [9.864, 6.173, 13.889], [5.642, 10.785, 16.271], [2.73, 5.163, 15.311], [4.581, 8.001, 17.862], [4.4, 4.635, 14.187], [2.706, 2.313, 15.901], [4.572, 2.025, 16.942], [8.9, 8.793, 16.496], [1.567, 4.555, 18.205], [0.153, 1.369, 11.887]]}, "run_times": ["melt and quench of 2 cells with the learned potential PET-MAD, 64 runs (164 atoms): 3,184 to 4,962 s each on 4 vCPUs (AMD EPYC, Intel Xeon).", "r²SCAN relaxation, 128 runs (164 atoms): 120 to 1,260 s each on 16 vCPUs (AMD EPYC, Intel Xeon).", "HSE06 single point, 4 runs (164 atoms): 461 to 1,024 s each on 16 vCPUs (AMD EPYC, Intel Xeon)."]}